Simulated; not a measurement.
{"material": "amorphous SiO₂/largely crystalline HfO₂ with an oxide layer of 50% In and 50% Ti", "family": "dipole layers between amorphous silica and largely crystalline hafnia", "design": {"dopant": "In", "codopant": "Ti", "share": 50}, "added_cations_1e14_per_cm2": {"In": 3.63, "Ti": 3.63}, "method": "Learned potentials made this structure. NEP89 quenched the two films, and PET-MAD relaxed them, and then, with every mass set to 25 u, melted the middle of the stack at 5000 K, held it at 3200 K for 4.5 ps, cooled it to 1400 K in 9 ps and then to 100 K, and relaxed it. r²SCAN at 500 eV (PAW, Γ point, dipole correction) then relaxed it for up to 12 steps, towards 0.12 eV/Å. Atoms tagged 0 stayed where the potentials put them, and those tagged 2 moved as one body. The undoped stacks' and crystalline oxides' values were calculated beforehand in the DFT code, with the same PAW files. A threshold shift is the vacuum step of a blank, which is the same stack with a layer of HfO₂, less this stack's.", "check_against_measurements": "This method missed its check: for six elements, differences between mean shifts were 0.32 V off, where 0.25 was allowed and predicting no change gives 0.44. That supports a large change's direction, and not its size. The other quantities are unchecked. No measured shift was compared for In. Measured with Ti alone, in other stacks: about +0.25 V for 1 nm of its oxide (Maeng et al., Applied Physics Letters 96, 082905, 2010).", "limits": "There is no silicon channel, gate metal or fixed charge, and the layer was put at the interface by hand. The potentials have no explicit long-range electrostatics. PET-MAD's energies favour large dipoles more than r²SCAN's do, so it probably exaggerates differences between layers. The slab's free faces can set its gap. The melt's height is fixed by an assumed volume for each oxide, which the added thickness mostly repeats.", "note": "This is one small glass. Its step scatters from glass to glass by 0.6 to 1.2 V, depending on the layer, so only the mean of many is a prediction. A state's shares are as the DFT code divides it among the atoms, and another division would give other shares.", "zero_of_the_shifts": "The blank only adds HfO₂ to HfO₂, which should shift nothing, yet its vacuum step lies 0.26 ± 0.05 V from that of the stack with no layer, for an unknown cause. So the zero of these shifts is unsure by about that much, and those from the blank were mostly more negative than the measured ones. This layer's mean shift is negative from the blank and positive from the stack with no layer, so the calculation doesn't show which way it moves a threshold.", "threshold_shift_of_all_cells_V": {"mean": -0.048, "standard_error": 0.059, "cells": 126, "mean_from_the_stack_with_no_layer": 0.223}, "r2SCAN": {"vacuum_step_hafnia_less_silica_eV": -2.109, "slab_gap_eV": 2.229, "highest_filled_state_shares": {"Si": 0.02, "O": 0.94, "Hf": 0.0, "In": 0.04, "Ti": 0.0}, "lowest_empty_state_shares": {"Si": 0.01, "O": 0.19, "Hf": 0.02, "In": 0.0, "Ti": 0.77}, "threshold_shift_V": 0.503, "largest_force_left_eV_per_angstrom": 0.091, "dopants": {"In": {"effective_coordination_number": 4.28, "oxygen_bond_angstrom": 2.105, "share_of_its_oxygens_on_Si": 0.61, "share_of_its_oxygens_on_Hf": 0.44}, "Ti": {"effective_coordination_number": 4.16, "oxygen_bond_angstrom": 1.853, "share_of_its_oxygens_on_Si": 0.43, "share_of_its_oxygens_on_Hf": 0.43}}, "Si_O_Si_bridges": 40, "oxygens_on_one_Si": 17, "O_O_bonds": 0}, "structure_from_the_learned_potentials": {"cell_angstrom": [10.5, 10.5, 29.0], "elements": "Si Si O O Si O O Si O Si Si Si O O O O Si Si O O O O Si O O O O O Si O Si O O O O O Si O Si O Si O O O O O O O O O Si O Si Si Si Si O Si O O O O O Si Si O O O O O O Si O Hf O Hf O O O O O O O O O Hf O Hf Hf O O O O O O Hf Hf O Hf Hf O O O O O O Hf Hf O Hf Hf Hf O O Hf O Hf O O Hf O Hf O O Hf Hf O Hf O O O O O O Hf O O O O Hf O Hf O O O O O O O O In In O O In Ti O Ti In O O O O Ti Ti O", "tags": "0110000100011010001011010101101001010110101110000001011100011110110101012221211111212112122112121111211222211121222122222222121122211122112211111111111111111111111111", "positions_angstrom": [[4.136, 7.156, 6.347], [6.779, 8.825, 12.216], [7.78, 2.642, 11.359], [8.192, 3.64, 8.665], [0.783, 10.255, 5.999], [3.46, 0.611, 9.031], [5.888, 6.121, 8.565], [3.734, 7.819, 11.795], [10.328, 5.417, 7.944], [1.398, 2.364, 6.492], [1.23, 7.497, 5.918], [6.805, 4.576, 15.047], [10.272, 6.797, 11.956], [1.045, 3.868, 6.068], [2.653, 2.924, 9.988], [9.166, 0.664, 8.864], [3.33, 0.616, 7.423], [4.938, 7.411, 8.962], [7.717, 7.691, 11.489], [4.761, 0.127, 6.884], [3.619, 10.465, 14.149], [8.281, 3.986, 15.24], [5.347, 4.935, 7.543], [3.145, 1.129, 11.774], [4.253, 4.158, 8.452], [1.747, 8.39, 14.468], [7.31, 9.97, 7.1], [1.281, 6.326, 9.934], [8.958, 6.742, 10.969], [4.71, 5.647, 6.228], [8.619, 3.589, 10.235], [0.608, 2.029, 7.873], [0.932, 1.259, 5.363], [1.091, 0.783, 10.122], [3.703, 7.352, 7.906], [1.014, 5.442, 15.073], [5.804, 9.42, 7.168], [5.335, 2.721, 10.374], [8.803, 9.028, 16.644], [8.168, 1.87, 6.718], [10.462, 1.571, 9.278], [9.794, 10.191, 6.595], [7.126, 9.083, 13.768], [5.217, 8.267, 12.435], [4.195, 4.84, 11.137], [0.265, 6.257, 5.474], [1.03, 7.616, 7.547], [5.348, 8.243, 6.1], [2.071, 10.156, 7.017], [5.714, 8.797, 8.672], [7.937, 3.423, 7.092], [10.049, 2.847, 10.195], [8.584, 0.428, 7.342], [2.628, 1.336, 10.234], [4.098, 3.696, 9.987], [1.256, 6.063, 11.568], [6.418, 3.913, 6.915], [10.377, 4.962, 6.381], [2.784, 7.264, 5.49], [4.234, 7.403, 10.355], [9.099, 10.385, 15.743], [8.499, 5.131, 10.816], [8.485, 1.242, 13.586], [0.256, 6.779, 8.712], [2.658, 10.447, 12.783], [2.856, 9.162, 11.862], [2.973, 2.084, 6.794], [9.429, 7.325, 9.499], [0.846, 8.879, 5.148], [1.14, 4.558, 12.114], [8.918, 4.305, 6.137], [7.42, 1.317, 12.376], [3.643, 0.38, 23.788], [10.263, 7.377, 22.325], [6.129, 2.128, 22.025], [8.861, 5.502, 19.707], [6.127, 5.627, 22.032], [4.769, 7.361, 20.271], [5.785, 3.247, 15.487], [7.731, 3.986, 19.285], [4.954, 5.823, 18.246], [1.632, 9.368, 19.418], [0.878, 9.126, 22.032], [4.894, 3.888, 20.223], [0.875, 5.628, 22.038], [0.781, 7.507, 18.618], [10.242, 2.172, 18.05], [2.35, 2.128, 23.417], [6.129, 0.462, 18.244], [8.892, 3.876, 23.793], [8.852, 2.133, 21.829], [1.801, 7.659, 16.82], [9.998, 0.385, 20.02], [3.605, 2.135, 21.833], [7.374, 0.523, 19.884], [10.263, 3.878, 22.322], [3.73, 2.312, 19.763], [7.812, 9.615, 17.904], [1.075, 3.703, 18.669], [8.672, 2.201, 19.429], [6.128, 9.127, 22.029], [5.821, 0.357, 15.87], [10.091, 3.761, 20.187], [3.604, 9.126, 21.836], [3.641, 3.877, 23.791], [8.85, 5.626, 21.836], [2.349, 5.626, 23.421], [3.673, 8.971, 19.602], [4.48, 8.261, 15.668], [8.747, 9.376, 19.715], [2.349, 9.126, 23.42], [1.052, 0.278, 18.104], [8.892, 0.38, 23.783], [8.89, 7.377, 23.795], [7.598, 9.126, 23.417], [9.926, 7.529, 20.18], [10.266, 0.378, 22.316], [6.45, 3.876, 23.842], [3.6, 5.626, 21.835], [7.6, 2.128, 23.413], [3.64, 7.376, 23.79], [5.016, 0.378, 22.318], [6.453, 0.379, 23.843], [1.2, 3.876, 23.849], [3.654, 5.503, 19.76], [7.598, 5.626, 23.42], [7.712, 7.016, 18.936], [4.713, 1.701, 14.563], [1.203, 0.378, 23.843], [1.2, 7.379, 23.852], [6.45, 7.378, 23.845], [1.117, 0.239, 13.194], [4.562, 0.37, 20.035], [2.1, 1.815, 18.752], [5.012, 3.877, 22.317], [8.852, 9.124, 21.834], [7.626, 1.77, 17.633], [0.025, 5.578, 18.41], [0.878, 2.129, 22.029], [5.013, 7.375, 22.319], [4.92, 2.138, 18.087], [6.223, 7.222, 17.7], [10.049, 9.129, 17.956], [2.274, 3.933, 20.24], [0.13, 2.306, 14.904], [5.982, 1.883, 13.045], [5.348, 8.977, 18.298], [2.595, 6.742, 12.259], [2.434, 7.069, 19.506], [1.246, 0.059, 16.037], [5.836, 3.93, 11.983], [4.871, 4.069, 17.178], [9.635, 7.771, 15.945], [6.437, 5.023, 13.553], [1.422, 3.786, 13.96], [5.99, 9.143, 15.159], [7.07, 10.371, 11.634], [2.799, 9.084, 15.917], [8.379, 2.024, 15.7], [2.898, 4.336, 17.9], [6.352, 5.619, 16.215], [7.244, 8.264, 16.152], [3.198, 2.859, 14.425], [0.116, 0.563, 14.651], [0.756, 7.155, 15.305], [3.062, 9.922, 17.555]]}, "structure_after_r2SCAN": {"cell_angstrom": [10.5, 10.5, 29.0], "elements": "Si Si O O Si O O Si O Si Si Si O O O O Si Si O O O O Si O O O O O Si O Si O O O O O Si O Si O Si O O O O O O O O O Si O Si Si Si Si O Si O O O O O Si Si O O O O O O Si O Hf O Hf O O O O O O O O O Hf O Hf Hf O O O O O O Hf Hf O Hf Hf O O O O O O Hf Hf O Hf Hf Hf O O Hf O Hf O O Hf O Hf O O Hf Hf O Hf O O O O O O Hf O O O O Hf O Hf O O O O O O O O In In O O In Ti O Ti In O O O O Ti Ti O", "tags": "0110000100011010001011010101101001010110101110000001011100011110110101012221211111212112122112121111211222211121222122222222121122211122112211111111111111111111111111", "positions_angstrom": [[4.136, 7.156, 6.347], [6.791, 8.859, 12.143], [7.765, 2.655, 11.297], [8.192, 3.64, 8.665], [0.783, 10.255, 5.999], [3.46, 0.611, 9.031], [5.888, 6.121, 8.565], [3.741, 7.851, 11.782], [10.328, 5.417, 7.944], [1.398, 2.364, 6.492], [1.23, 7.497, 5.918], [6.869, 4.636, 14.934], [10.272, 6.824, 11.941], [1.045, 3.868, 6.068], [2.617, 2.93, 9.947], [9.166, 0.664, 8.864], [3.33, 0.616, 7.423], [4.938, 7.411, 8.962], [7.7, 7.688, 11.445], [4.761, 0.127, 6.884], [3.579, 10.492, 14.085], [8.34, 4.047, 15.144], [5.347, 4.935, 7.543], [3.155, 1.175, 11.741], [4.253, 4.158, 8.452], [1.669, 8.464, 14.328], [7.31, 9.97, 7.1], [1.294, 6.359, 9.924], [8.961, 6.752, 10.95], [4.71, 5.647, 6.228], [8.64, 3.602, 10.216], [0.608, 2.029, 7.873], [0.932, 1.259, 5.363], [1.087, 0.774, 10.115], [3.703, 7.352, 7.906], [1.034, 5.473, 14.967], [5.804, 9.42, 7.168], [5.305, 2.721, 10.351], [8.808, 9.049, 16.518], [8.168, 1.87, 6.718], [10.462, 1.568, 9.271], [9.794, 10.191, 6.595], [7.203, 9.141, 13.671], [5.217, 8.332, 12.451], [4.146, 4.818, 11.14], [0.265, 6.257, 5.474], [1.03, 7.616, 7.547], [5.348, 8.243, 6.1], [2.071, 10.156, 7.017], [5.714, 8.797, 8.672], [7.937, 3.423, 7.092], [10.06, 2.846, 10.193], [8.584, 0.428, 7.342], [2.617, 1.349, 10.205], [4.061, 3.693, 9.974], [1.26, 6.099, 11.55], [6.418, 3.913, 6.915], [10.377, 4.962, 6.381], [2.784, 7.264, 5.49], [4.292, 7.382, 10.381], [9.089, 10.389, 15.607], [8.525, 5.14, 10.804], [8.487, 1.26, 13.482], [0.256, 6.779, 8.712], [2.648, 10.476, 12.707], [2.872, 9.2, 11.776], [2.973, 2.084, 6.794], [9.43, 7.334, 9.485], [0.846, 8.879, 5.148], [1.141, 4.588, 12.064], [8.918, 4.305, 6.137], [7.402, 1.329, 12.288], [3.721, 0.436, 23.629], [10.341, 7.434, 22.165], [6.207, 2.185, 21.865], [8.936, 5.546, 19.543], [6.205, 5.684, 21.872], [4.847, 7.414, 20.109], [5.838, 3.298, 15.35], [7.806, 4.029, 19.114], [4.998, 5.871, 18.095], [1.684, 9.416, 19.26], [0.956, 9.182, 21.873], [4.95, 3.944, 20.058], [0.954, 5.685, 21.879], [0.832, 7.574, 18.46], [10.288, 2.221, 17.884], [2.428, 2.185, 23.257], [6.163, 0.486, 18.091], [8.97, 3.933, 23.634], [8.93, 2.19, 21.67], [1.81, 7.701, 16.654], [10.068, 0.442, 19.869], [3.683, 2.191, 21.673], [7.436, 0.56, 19.735], [10.341, 3.934, 22.162], [3.786, 2.365, 19.602], [7.813, 9.582, 17.785], [1.134, 3.746, 18.522], [8.726, 2.246, 19.272], [6.206, 9.183, 21.87], [5.81, 0.359, 15.767], [10.158, 3.803, 20.033], [3.682, 9.182, 21.677], [3.719, 3.934, 23.632], [8.928, 5.683, 21.677], [2.427, 5.683, 23.262], [3.716, 9.013, 19.454], [4.448, 8.285, 15.504], [8.81, 9.432, 19.577], [2.427, 9.183, 23.26], [1.088, 0.338, 17.952], [8.97, 0.437, 23.624], [8.968, 7.434, 23.635], [7.676, 9.182, 23.258], [9.999, 7.577, 20.033], [10.344, 0.434, 22.157], [6.528, 3.933, 23.683], [3.678, 5.683, 21.675], [7.678, 2.185, 23.254], [3.718, 7.433, 23.63], [5.094, 0.435, 22.159], [6.531, 0.436, 23.683], [1.278, 3.932, 23.689], [3.704, 5.557, 19.603], [7.676, 5.683, 23.26], [7.771, 7.043, 18.805], [4.724, 1.725, 14.508], [1.281, 0.435, 23.683], [1.278, 7.436, 23.693], [6.528, 7.435, 23.686], [1.094, 0.264, 13.051], [4.62, 0.423, 19.875], [2.145, 1.864, 18.619], [5.09, 3.934, 22.158], [8.93, 9.18, 21.675], [7.682, 1.765, 17.485], [0.097, 5.634, 18.266], [0.956, 2.186, 21.87], [5.091, 7.432, 22.159], [4.973, 2.178, 17.92], [6.273, 7.274, 17.584], [10.084, 9.208, 17.82], [2.329, 3.992, 20.099], [0.117, 2.316, 14.774], [5.972, 1.874, 12.979], [5.343, 9.023, 18.13], [2.595, 6.785, 12.253], [2.51, 7.137, 19.31], [1.218, 0.101, 15.889], [5.86, 3.958, 11.91], [4.923, 4.117, 17.036], [9.626, 7.75, 15.9], [6.496, 5.076, 13.44], [1.441, 3.787, 13.888], [5.974, 9.149, 15.011], [7.052, 10.39, 11.529], [2.783, 9.142, 15.748], [8.422, 2.076, 15.564], [2.958, 4.368, 17.762], [6.415, 5.683, 16.092], [7.231, 8.284, 16.006], [3.201, 2.871, 14.428], [0.08, 0.571, 14.497], [0.738, 7.183, 15.173], [3.061, 9.999, 17.366]]}, "run_times": ["melt and quench of 2 cells with the learned potential PET-MAD, 64 runs (166 atoms): 2,006 to 6,057 s each on 4 vCPUs (AMD EPYC, Intel Xeon).", "r²SCAN relaxation, 127 runs (166 atoms): 87 to 971 s each on 16 vCPUs (AMD EPYC, Intel Xeon).", "HSE06 single point, 4 runs (166 atoms): 554 to 1,938 s each on 16 vCPUs (AMD EPYC, Intel Xeon)."]}